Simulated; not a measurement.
{"formula": "V2O5", "space_group": "C2/m", "property": "point defect", "of": {"defect": "O vacancy", "site": ["O", "4i", 0.1467, 0, 0.4811]}, "method": {"name": "HSE06 supercell at one k-point, with the atoms held where r²SCAN+rVV10 left them after a search in PBEsol, and corrected for its size", "program": "VASP 6.6.1, with our DFT code for the band gap and the permittivities, and pydefect 0.10.1 for the correction", "known_error": "Seven anion vacancies' levels were 0.5 eV from measured ones on average."}, "notes": ["Only the nearest neighbours are listed, so longer bonds may be left out.", "In such a compound of V, HSE06's gap may be too wide as well as too narrow, and the levels' depths err with it.", "The remaining notes are on the crystal's structure and ground state.", "The gap in r²SCAN+rVV10 is typically 20 to 30% too narrow, by our tests."], "caution": "Some of these results are doubtful; see the notes after them.", "structure": {"cell": {"a": 11.509, "b": 3.539, "c": 4.241, "beta": 90.38}, "sites": [["V", "4i", 0.1483, 0, 0.1091], ["O", "2a", 0, 0, 0], ["O", "4i", 0.1467, 0, 0.4811], ["O", "4i", 0.3186, 0, 0.9988]], "relaxed_in": "r²SCAN+rVV10", "starting_structure": "a calculated one from the Materials Project"}, "values": {"host_band_gap_eV": 3.14, "stable_charges": [2, 1, 0], "further_charges_may_be_stable": true, "transition_levels": [{"charges": "+2/+1", "above_valence_band_eV": 1.97, "below_conduction_band_eV": 1.16}, {"charges": "+1/0", "above_valence_band_eV": null, "below_conduction_band_eV": null}]}, "ground_state": {"method": "r²SCAN+rVV10", "program": "our DFT code", "energy_above_hull_meV_per_atom": 15, "magnetic_order": "none"}, "notes_on_the_results": {"notes": ["Charges from +2 to 0 were calculated, in a supercell of 70 atoms whose images lie 10.4 Å apart. There, at one mean-value k-point, away from Γ, VASP relaxed six defect structures with PBEsol, and then, with r²SCAN+rVV10, the best at each charge that the defect held. A relaxation stops, often at its first step in the second functional, once it is predicted to gain under 4 meV more in the first or 8 meV in the second, and that gain is counted. One that runs out of steps may have up to 50 meV left. The size correction (after Kumagai and Oba) uses a static permittivity of 5 to 25 by axis. Of three sites it is on the one that is lowest at a charge of +2, by 0.58 and 2.47 eV in PBEsol. Its other charges were started only there, and on another site its levels may differ.", "VASP then ran HSE06 on two of the defect's structures and on the perfect cell, with the atoms held. Those are the states that were stable in r²SCAN or might become so, and the hybrid hasn't tested any other charge. The valence-band top is the perfect cell's highest level, moved by r²SCAN's step from its k-point to the true top, and the gap of 3.1 eV is HSE06's by our DFT code.", "As the Fermi level rises through the gap, the defect's charge goes from +2 to +1, then 0. (+2/+1) lies 1.97 eV above the valence-band top and 1.16 eV below the conduction-band bottom. (+1/0) isn't settled: at a charge of 0, a further electron may well be held like the one before it, but this method can't show by how much. It isn't known whether the defect can turn negative.", "Counting from the valence-band top, the study from r²SCAN+rVV10's energies, in the same gap, has (+2/+1) at 2.52 eV; (+1/0) not settled. That study's energy at a charge of +1 isn't plain r²SCAN's, whose self-interaction tends to spread a carrier. The trapped electron's energy is taken from its orbital, as calculated in the same structure without that carrier.", "At a charge of +2, one V atom nearby moves 1.0 Å away from the site, and then has 5 O at 1.71 to 1.99 Å. At a charge of +1, with one unpaired electron and 73% of the atoms' spin on one V, one V atom nearby moves 1.0 Å away from the site, and then has 5 O at 1.68 to 2.01 Å.", "At a charge of +1, HSE06 leaves a force of 3.2 eV/Å, net of any in the perfect cell, on an atom, so that state might gain up to some tenths of an eV by relaxing. With self-interaction taken out, the study in r²SCAN traps an electron 0.61 eV from the conduction-band bottom, at a charge of +1. Methods can differ by half an eV or more on such a carrier, even on one structure.", "The remaining notes are on the crystal's structure and ground state.", "The crystal's relaxation began in space group P-1 with 14 atoms in the primitive cell, and ended within 0.03 Å of the higher symmetry of space group C2/m.", "The crystal lies 15 meV per atom above another structure of this formula, one from our own calculations in space group P4/n."]}, "run_times": {"this_property": ["Our DFT code, r²SCAN single point, 2 runs (7 atoms): 4 s (120 k-points) and 8 s (480 k-points) on 4 vCPUs (AMD EPYC).", "Our DFT code, r²SCAN single point with band energies, 3 runs (7 atoms): from 4 s (192 k-points, bands at 4 k-points) to 7 s (120 k-points, bands at 165 k-points) on 4 vCPUs, summing to 16 s.", "Our DFT code, HSE06 single point with band energies (7 atoms, 120 k-points, bands at 3 k-points): 30 s on 16 vCPUs (AMD EPYC).", "Our DFT code, r²SCAN DFPT Γ-point phonons, permittivity and Born charges with their ground state (7 atoms, 200 k-points, further k-points of its own for the field's response): 40 s on 4 vCPUs (Intel Xeon 6975P-C).", "pydefect, finite-size charge corrections, 14 runs: 2 to 4 s each on 4 vCPUs (AMD EPYC), summing to 39 s.", "Its runs, timed or not, include those on the perfect crystal, and the semilocal search for the defect's structures."]}}